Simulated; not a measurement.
{"formula": "Mn2AsTe", "space_group": "P-6m2", "property": "electric field gradients and quadrupole couplings", "method": {"name": "r²SCAN", "program": "dft", "known_error": "In our tests on 74 crystals, none a known magnet or with a U, 83 quadrupole couplings lay typically 10% from the measured ones, but small ones can be far off, and in four salts with nearly degenerate d orbitals Fe's Mössbauer splittings were mostly 1.6 to 3 times too large."}, "notes": ["The gradients are for atoms at rest. Vzz is the tensor's principal value of largest size. A coupling is the size of eQVzz/h, for the isotope's tabulated quadrupole moment Q (Stone, IAEA, INDC(NDS)-0833, 2021).", "Spin–orbit coupling is left out, which can move the gradients at and beside Te. In our tests it moved some heavy elements' by next to nothing, and Bi's in Bi₂Se₃ by over half.", "The gradients are those of the magnetic state, whose order, uneven filling of the orbitals or slight distortion can give a site a gradient or an asymmetry that the structure's symmetry forbids. Where it makes a site's atoms differ, the largest is given. An NQR line leaves out the hyperfine field of that order, which would split it.", "The remaining notes are on the crystal's structure and ground state.", "r²SCAN can give a metal moments that are too large, or that the real one lacks, and can choose the wrong order.", "r²SCAN's large moments on Mn made several metals' volumes over 5% too large in our tests."], "caution": "Some of these results are doubtful; see the notes after them.", "values": {"sites": {"Mn": {"Vzz_1e21_V_per_m2": -0.8, "asymmetry": 0.55, "isotope": "55Mn", "quadrupole_coupling_size_MHz": 6.37, "highest_NQR_line_MHz": 1.82}, "As": {"Vzz_1e21_V_per_m2": -3.43, "asymmetry": 0.04, "Vzz_axis": "at right angles to c", "isotope": "75As", "quadrupole_coupling_size_MHz": 25.8, "highest_NQR_line_MHz": 12.9}, "Te": {"Vzz_1e21_V_per_m2": 9.12, "asymmetry": 0.72}}}, "structure": {"cell": {"a": 3.934, "c": 6.222}, "sites": [["Mn", "2g", 0, 0, 0.2237], ["As", "1c", "1/3", "2/3", 0], ["Te", "1f", "2/3", "1/3", 0.5]], "relaxed_in": "r²SCAN", "starting_structure": "a guess, made by putting other elements into a known structure and scaling its cell"}, "ground_state": {"method": "r²SCAN", "program": "dft", "energy_above_hull_meV_per_atom": 124, "magnetic_order": "antiferromagnetic"}, "notes_on_the_results": {"notes": ["Among the atoms of As, Vzz lies along 2 different directions.", "By Löwdin's projections, As's p orbital along the axis of Vzz holds 1.43 electrons, and the two across it 1.38 each on average. These counts move charge from anions to cations, so they compare only between sites with like neighbours, and to about 0.03 electron. In our tests an imbalance of under 0.2 electron followed the gradient poorly.", "At Mn and Te, a coarser mesh of k-points may change the gradient by up to a quarter, or by 0.04 × 10²¹ V/m² where it is small.", "The remaining notes are on the crystal's structure and ground state.", "In its magnetic order, a distortion strains the crystal by up to 0.4% and shifts atoms by up to 0.02 Å, which is averaged out in the structure that is given."]}, "run_times": {"this_property": ["r²SCAN single point with electric field gradients, 2 runs (16 atoms, spin-polarised): 44 s (256 k-points) and 85 s (560 k-points) on 16 vCPUs (AMD EPYC).", "r²SCAN single point (16 atoms, 1,100 k-points, spin-polarised): 3.8 min on 16 vCPUs (AMD EPYC).", "Together these used 95 vCPU-minutes."]}}